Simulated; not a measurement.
{"formula": "Ti3NbZn4", "space_group": "Pmmm", "property": "orbital make-up of the electronic states", "method": {"name": "r²SCAN, with Löwdin's projections of the states", "program": "our DFT code", "known_error": "In our tests on 61 crystals, our DFT code and VASP agreed within 0.05 eV on a centre and 1 point on a share nine times in ten, but another choice of orbitals often changes a share by 10 to 60% of itself, and typically moves a centre by 0.1 eV, or by 0.3 for an early metal's d and 0.7 for a metal's p."}, "notes": ["Our DFT code projects the states on free atoms' orbitals, made orthogonal by Löwdin's method, and our own script averages over energy, so counts and shares are approximate.", "A shell's centre is the mean energy of the middle 80% of its filled states, over all its element's atoms, and its marks are the means around their 10% and 90% points. Its count includes its share of the bonds, so a formally empty shell has one too.", "In our tests against measurement (in arXiv:1505.05245 and arXiv:2007.11150), r²SCAN put the d states of Zn and Cd 1.6 to 3.2 eV too high.", "Energies are from the Fermi level, and states are counted down to −17 eV. A shell may have gaps between its marks, so its centre is a mean and needn't be a level. Weight in a distant band can pull a mark far out, and the centre too.", "Densities of states are of both spins, and are converged to about 5%, except beside narrow peaks and in dips. Those at the Fermi level are averaged over about 0.1 eV, so beside a steep edge they take in its tail.", "The rest of the states lies in shells that aren't named, such as most elements' outer s, or in no orbital, as between the atoms. Most metals' empty p shells aren't projected on, so their neighbours' counts and shares take in part of that weight."], "caution": "The crystal's structure or ground state is in some doubt; see the notes after the results.", "values": {"filled_shells": {"Ti 3d": {"electrons_per_atom": 3.2, "centre_eV": -1.55, "lower_mark_eV": -4.7, "upper_mark_eV": -0.4}, "Nb 4d": {"electrons_per_atom": 4.9, "centre_eV": -2.07, "lower_mark_eV": -5.4, "upper_mark_eV": -0.6}, "Zn 3d": {"electrons_per_atom": 9.9, "centre_eV": -7.48, "lower_mark_eV": -7.7, "upper_mark_eV": -7.2}}, "states_at_the_fermi_level_per_eV_per_atom": 0.47, "mean_states_per_eV_per_atom_in_ranges_from_the_fermi_level": {"−1.5 to 0 eV": 0.77, "−0.3 to 0 eV": 0.41, "0 to 0.3 eV": 0.81, "0 to 1.5 eV": 0.99}, "shares_at_the_fermi_level_percent": {"Ti 3d": 67, "Nb 4d": 21, "Zn 3d": 1, "the rest": 11}, "states_at_the_fermi_level_per_eV_per_atom_of_its_element": {"Ti 3d": 0.84, "Nb 4d": 0.78, "Zn 3d": 0.011}}, "structure": {"cell": {"a": 2.998, "b": 4.54, "c": 9.066}, "sites": [["Ti", "1a", 0, 0, 0], ["Ti", "2r", 0, 0.5, 0.252], ["Nb", "1c", 0, 0, 0.5], ["Zn", "1f", 0.5, 0.5, 0], ["Zn", "1h", 0.5, 0.5, 0.5], ["Zn", "2s", 0.5, 0, 0.2436]], "relaxed_in": "r²SCAN", "starting_structure": "a calculated one from the Alexandria database"}, "ground_state": {"method": "r²SCAN", "program": "our DFT code", "energy_above_hull_meV_per_atom": 82, "magnetic_order": "antiferromagnetic"}, "notes_on_the_results": {"notes": ["Within 1.5 eV of the Fermi level the density of states, per eV and atom and averaged over about 0.1 eV, is highest (1.54) at the upper end of that range. Within 1.5 eV of the Fermi level it is lowest (0.40) at −0.10 eV.", "The remaining notes are on the crystal's structure and ground state.", "Started from a learned potential's guess instead, DFT relaxes the crystal into another form, with space group Pmmm and 15.43 Å³ per atom, which is 64 meV per atom lower, and which the energy above the hull doesn't count.", "DFT often gives a metal weak moments that the real one lacks, so this one's may not be real."]}, "run_times": {"this_property": ["Our DFT code, r²SCAN single point with density of states (16 atoms, 300 k-points, 1,408-point k-mesh for the density of states, spin-polarised): 2.9 min on 16 vCPUs (Intel Xeon)."]}}